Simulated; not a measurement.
{"formula": "MgPdAu6", "space_group": "P-6m2", "property": "relaxed structure and formation energy", "method": {"name": "r²SCAN", "program": "dft", "known_error": "On alloys and other crystals with few anions or none in our tests, it missed measured formation enthalpies by 0.05 eV per atom and volumes by 1.5% on average. Its competing phases and elements may have used any of our builds. Put on one zero, their energies agreed within 0.13 meV per atom in nine of ten, but about one magnetic run in fifty ended in another state."}, "notes": ["A learned potential took the relaxation's first steps, and DFT finished it. No distortion of lower symmetry was looked for, except any that an order of spins or orbitals brings, so the crystal may be unstable against one.", "The values with spin–orbit coupling rest on a further run, with no atom moved. All the others leave it out.", "The hull is built from a list of measured and predicted phases of these elements, in the same method. Most of those were relaxed by a learned potential and then loosely by DFT, which in a few left the potential's cell as it was.", "In our tests the cohesive energies of 22 transition metals missed by 0.4 eV per atom on average, and a compound carries its elements' errors in proportion.", "The states at the Fermi level are averaged over about 0.1 eV.", "A label such as Au1 counts that element's sites, in the structure's order.", "The formation energy is relative to hcp Mg, fcc Pd (ferromagnetic in r²SCAN, unlike the real metal; the moments lower that metal by about 10 meV per Pd atom) and fcc Au."], "structure": {"cell": {"a": 5.772, "c": 4.733}, "sites": [["Mg", "1a", 0, 0, 0], ["Pd", "1d", "1/3", "2/3", 0.5], ["Au", "3j", 0.4984, 0.5016, 0], ["Au", "3k", 0.8346, 0.1654, 0.5]], "relaxed_in": "r²SCAN", "before_relaxation": {"source": "a calculated one from the Alexandria database", "space_group": "P-6m2", "cell": {"a": 5.847, "c": 4.759}, "sites": [["Mg", "1a", 0, 0, 0], ["Pd", "1d", "1/3", "2/3", 0.5], ["Au", "3j", 0.4986, 0.5014, 0], ["Au", "3k", 0.8349, 0.1651, 0.5]]}}, "values": {"formation_energy_eV_per_atom": -0.237, "energy_above_hull_meV_per_atom": 31, "cohesive_energy_eV_per_atom": 3.53, "band_gap_eV": 0.0, "states_at_fermi_level_per_eV_per_atom": 0.36, "unenhanced_sommerfeld_coefficient_mJ_per_K2_per_mol_of_atoms": 0.84, "density_g_per_cm3": 15.96, "volume_Å3_per_atom": 17.07, "magnetic_order": "none", "formation_energy_with_spin_orbit_eV_per_atom": -0.243, "band_gap_with_spin_orbit_eV": 0.0, "states_at_fermi_level_with_spin_orbit_per_eV_per_atom": 0.36, "dimensions_of_bonding": 3, "is_polar": false, "nearest_neighbours_Å": {"Au–Au": 2.86, "Mg–Au": 2.89, "Pd–Au": 2.89}, "neighbours": {"Mg": "12 Au at 2.89 Å [anticuboctahedron]", "Pd": "12 Au at 2.89 Å [anticuboctahedron]", "Au1": "8 Au (2 at 2.86, 4 at 2.90 and 2 at 2.91 Å), 2 Pd at 2.89 Å and 2 Mg at 2.89 Å [anticuboctahedron]", "Au2": "8 Au (2 at 2.86, 4 at 2.90 and 2 at 2.91 Å), 2 Pd at 2.89 Å and 2 Mg at 2.89 Å [anticuboctahedron]"}, "lowest_mixture_of_other_formulas": [{"formula": "MgPdAu2", "space_group": "P4/mmm", "share_of_atoms": 0.5, "formation_energy_eV_per_atom": -0.536, "structure_is_from": "Alexandria"}, {"formula": "Au", "share_of_atoms": 0.5}], "energy_above_that_mixture_meV_per_atom": 31}, "notes_on_the_results": {"notes": ["Another structure of this formula, one built by analogy with a form of MgPtAu₆, in space group I4/mmm, lies 25 meV per atom below the crystal. That structure has a formation energy of −0.262 eV per atom and 17.1 Å³ per atom, and is listed with 8 atoms in its primitive cell. On its own mesh of k-points, that structure's gap is zero in r²SCAN.", "No lower state came from starting with parallel or opposed spins."]}, "run_times": {"relaxation_and_ground_state": ["The learned potential PET-MAD, first guess at the structure, which DFT may not use (8 atoms): 7 s on 4 vCPUs (AMD EPYC).", "r²SCAN single point, 7 runs: from 10 s (8 atoms, 80 k-points, spin-polarised) to 27 s (8 atoms, 891 k-points) on 4 vCPUs, summing to 2.0 min.", "r²SCAN single point, 2 runs (16 atoms, 144 k-points, spin-polarised, light settings): 19 to 22 s each on 16 vCPUs.", "r²SCAN relaxation (8 atoms, 392 k-points, 7 steps): 27 s on 4 vCPUs (Intel Xeon).", "r²SCAN relaxation (8 atoms, 891 k-points, 5 steps): 17 s on 16 vCPUs (Intel Xeon).", "r²SCAN single point with band energies (8 atoms, 441 k-points, bands at 152 k-points): 28 s on 4 vCPUs (Intel Xeon).", "r²SCAN single point with density of states (8 atoms, 150 k-points, 1,200-point k-mesh for the density of states): 15 s on 4 vCPUs (Intel Xeon).", "r²SCAN+SOC single point with density of states (8 atoms, 150 k-points, 1,200-point k-mesh for the density of states): 35 s on 16 vCPUs (Intel Xeon).", "Together these used 38 vCPU-minutes."]}}